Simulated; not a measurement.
{"formula": "Cu2MoS4", "space_group": "P-42m", "property": "Bader charges", "method": {"name": "r²SCAN+rVV10, with Bader's analysis of the density", "program": "our DFT code", "known_error": "In our tests on over 100 crystals, our DFT code's and VASP's mean charges of an element differed by 0.01 e in the median, and by about 0.3 e at most, in perchlorates, where our DFT code's match a calculation with all the electrons."}, "notes": ["A Bader charge is not an oxidation state: in a salt it's usually smaller, and in an alloy it also counts how the atoms share the space.", "Our own script averages the atoms' charges, and gives any maximum of the density on a bond between two like atoms of a non-metal or metalloid to those atoms.", "The remaining notes are on the crystal's structure and ground state.", "r²SCAN+rVV10 puts Cu's and Ag's filled d levels too high, so such a compound's gap is typically 0.6 to 1.1 eV too narrow, and can close."], "structure": {"cell": {"a": 5.36, "c": 5.166}, "sites": [["Cu", "2e", 0.5, 0, 0], ["Mo", "1a", 0, 0, 0], ["S", "4n", 0.2404, 0.2404, 0.2494]], "relaxed_in": "r²SCAN+rVV10", "starting_structure": "a calculated one from the Alexandria database"}, "values": {"mean_charges_e": {"Cu": 0.53, "Mo": 1.48, "S": -0.64}, "mean_basin_volumes_Å3": {"Cu": 13.2, "Mo": 13.6, "S": 27.1}}, "ground_state": {"method": "r²SCAN+rVV10", "program": "our DFT code", "energy_above_hull_meV_per_atom": 75, "magnetic_order": "none"}, "notes_on_the_results": {"notes": ["The remaining notes are on the crystal's structure and ground state.", "Another structure of this formula, one built by analogy with a form of Cu₂WS₄, in space group I-42m, lies 7 meV per atom below the crystal."]}, "run_times": {"this_property": ["Our DFT code, r²SCAN+rVV10 single point with Bader charges (7 atoms, 250 k-points): 17 s on 4 vCPUs (AMD EPYC)."]}}